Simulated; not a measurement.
{"formula": "Li3PuO4", "space_group": "I4/mmm", "property": "relaxed structure and formation energy", "method": {"name": "r²SCAN+U (U = 1 eV on Pu)", "program": "dft", "known_error": "On 18 oxides and halides of Np and Pu in our tests, each left out of the fit of its elements' energies, it missed measured formation enthalpies by 0.04 eV per atom on average, but, partly against estimated enthalpies, it put some halides 0.05 to 0.27 too low."}, "notes": ["A learned potential took the relaxation's first steps, and DFT finished it. No distortion of lower symmetry was looked for, except any that an order of spins or orbitals brings, so the crystal may be unstable against one.", "The values with spin–orbit coupling rest on a further run, with no atom moved and the spins started along c. All the others leave it out.", "The hull is built from a list of measured and predicted phases of these elements, in the same method. Most of those were relaxed by a learned potential and then loosely by DFT, which in a few left the potential's cell as it was.", "The energies of the metals with a U, and of O₂, F₂ and Cl₂, each have a shift that is fitted to measured formation enthalpies.", "The density takes Pu's mass number as 244.", "A label such as Li1 counts that element's sites, in the structure's order.", "The formation energy is relative to bcc Li, Pu's fitted energy and O₂'s fitted energy.", "Our list of phases has no other structure of this formula, so none was compared.", "The moments on plutonium are the spins alone, without the orbital moment, which opposes the spin and is usually as large or larger. The real moments on plutonium, and their order, may be quite different, or they may vanish.", "Plutonium has no stable isotope, so this crystal is radioactive.", "Its gap is called direct or indirect in the zone of the magnetic cell, which is twice as large as the crystal's primitive cell and folds its bands.", "The formation energy isn't corrected for spin–orbit coupling.", "In our tests on NpO₂ and PuO₂, the gap in r²SCAN+U was 0.9 to 1.4 eV too narrow (against the measured gaps in McCleskey et al., J. Appl. Phys. 113, 013515, 2013).", "r²SCAN+U can choose the wrong magnetic order, or give one to a crystal that really has none."], "caution": "Some of these results are doubtful; see the notes after them.", "values": {"formation_energy_eV_per_atom": -2.599, "energy_above_hull_meV_per_atom": 0, "band_gap_eV": 1.73, "gap_is_direct": false, "least_direct_gap_eV": 1.78, "density_g_per_cm3": 6.62, "volume_Å3_per_atom": 10.31, "magnetic_order": "antiferromagnetic", "kind_of_order_is_decided_in_this_method": true, "net_moment_μB_per_formula_unit": 0.0, "band_gap_with_spin_orbit_eV": 1.7, "dimensions_of_bonding": 3, "is_polar": false, "nearest_neighbours_Å": {"Pu–O": 1.96, "Li–O": 2.07}, "neighbours": {"Li1": "6 O (2 at 2.18 and 4 at 2.23 Å) [LiO₆ octahedron]", "Li2": "6 O (2 at 2.07 and 4 at 2.23 Å) [LiO₆ octahedron]", "Pu": "6 O (2 at 1.96 and 4 at 2.23 Å, the nearest two 180° apart) [PuO₆ octahedron, uneven bonds]", "O1": "4 Li (2 at 2.07 and 2 at 2.23 Å) and 2 Pu at 2.23 Å", "O2": "1 Pu at 1.96 Å and 5 Li (1 at 2.18 and 4 at 2.23 Å)"}, "shortest_distances_of_other_pairs_Å": {"Li–Li": 3.04, "Li–Pu": 3.04}, "lowest_mixture_of_other_formulas": [{"formula": "Li6PuO6", "space_group": "R-3m", "share_of_atoms": 0.812, "formation_energy_eV_per_atom": -2.355, "structure_is_by_analogy": true}, {"formula": "PuO2", "space_group": "Fm-3m", "share_of_atoms": 0.188, "formation_energy_eV_per_atom": -3.613, "structure_is_from": "the Materials Project"}], "energy_above_that_mixture_meV_per_atom": -8}, "measured": ["Measured on Li3PuO4 (tetragonal): density 6.45 g/cm³."], "structure": {"cell": {"a": 4.464, "c": 8.279}, "sites": [["Li", "2a", 0, 0, 0], ["Li", "4d", 0, 0.5, 0.25], ["Pu", "2b", 0, 0, 0.5], ["O", "4c", 0, 0.5, 0], ["O", "4e", 0, 0, 0.2628]], "relaxed_in": "r²SCAN+U (U = 1 eV on Pu)", "before_relaxation": {"source": "a calculated one from the Alexandria database", "space_group": "I4/mmm", "cell": {"a": 4.452, "c": 8.472}, "sites": [["Li", "2a", 0, 0, 0], ["Li", "4d", 0, 0.5, 0.25], ["Pu", "2b", 0, 0, 0.5], ["O", "4c", 0, 0.5, 0], ["O", "4e", 0, 0, 0.2656]]}}, "notes_on_the_results": {"notes": ["Through its 6 O, Li1 shares edges with 8 Li and 4 Pu, and corners with 4 Li (Li–O–Li 180°) and 2 Pu. Through its 6 O, Li2 shares edges with 8 Li and 4 Pu, and corners with 6 Li (Li–O–Li 175 to 180°). Through its 6 O, Pu shares edges with 12 Li, and corners with 2 Li and 4 Pu (Pu–O–Pu 180°).", "The relaxed crystal is itself among the listed phases, one built by analogy with a form of Li₃UO₄.", "An order of the f orbitals strains the crystal by up to 0.6% and shifts atoms by up to 0.02 Å, which is averaged out in the structure that is given.", "Occupations of the f shells' natural orbitals, out of 1 for each spin, with U = 1 eV on Pu: Pu, majority 0.99 × 3, 0.53, 0.25, 0.22, 0.10 and minority 0.30, 0.16 × 2, 0.09, 0.07, 0.05, 0.00. These 5f orbitals are found without spin–orbit coupling, which would mix them, so the real states are combinations of them.", "The electrons with a U may settle in several states, and this is the lowest that a search found in this cell. The orbitals with a U have less symmetry than the starting structure, and the atoms were free to follow."]}, "run_times": {"relaxation_and_ground_state": ["The learned potential PET-OMat, first guess at the structure, which DFT may not use (8 atoms): 8 s on 4 vCPUs (AMD EPYC).", "r²SCAN+U single point, 18 runs: from 5 s to 49 s (both of those: 8 atoms, 5×5×5 k-mesh, spin-polarised) on 4 vCPUs, summing to 7.7 min.", "r²SCAN+U single point, 3 runs (spin-polarised, light settings): from 10 s (16 atoms, 64 k-points) to 16 s (32 atoms, 30 k-points) on 16 vCPUs (AMD EPYC), summing to 38 s.", "r²SCAN+U search for the lowest filling of the orbitals, 3 runs (spin-polarised, light settings): from 23 s (16 atoms, 20 k-points) to 94 s (8 atoms, 32 k-points) on 4 vCPUs, summing to 2.5 min.", "r²SCAN+U relaxation (8 atoms, 5×5×5 k-mesh, spin-polarised, 7 steps): 50 s on 4 vCPUs (AMD EPYC).", "r²SCAN+U relaxation, 4 runs (spin-polarised): from 27 s (8 atoms, 5×5×5 k-mesh, 8 steps) to 2.0 min (8 atoms, 5×5×5 k-mesh, 15 steps) on 16 vCPUs, summing to 3.9 min.", "r²SCAN+U single point with band energies, 2 runs (16 atoms, 216 k-points, spin-polarised): 34 s (bands at 50 k-points) and 37 s (bands at 127 k-points) on 16 vCPUs (AMD EPYC).", "r²SCAN+U single point with band energies (16 atoms, 45 k-points, bands at 12 k-points, spin-polarised): 32 s on 4 vCPUs (Intel Xeon).", "r²SCAN+U+SOC single point with band energies (16 atoms, 45 k-points, bands at 12 k-points): 28 s on 16 vCPUs (AMD EPYC).", "Together these used 2.4 vCPU-hours."]}}